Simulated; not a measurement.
{"formula": "C11H9FN2O2", "space_group": "P-1", "property": "band gap", "method": {"name": "HSE06, without phonons or spin–orbit coupling, but for the values that name the coupling", "program": "dft", "known_error": "In our tests on crystals of molecules or rare-gas atoms, HSE06's gap was 2 to 4.6 eV narrower than our G₀W₀'s and 3.8 narrower than one measured band gap, though 0.3 above one edge of absorption."}, "notes": ["Coordinates of k are in the reciprocal axes of the conventional cell."], "values": {"band_gap_eV": 4.26, "gap_type": "direct", "valence_top_at": "zone-boundary point k = (0, 0.5, −0.5)", "conduction_bottom_at": "zone-boundary point k = (0, 0.5, −0.5)", "least_direct_gap_eV": 4.26, "band_gap_with_spin_orbit_eV": 4.26}, "structure": {"cell": {"a": 5.845, "b": 8.368, "c": 10.089, "alpha": 107.42, "beta": 93.32, "gamma": 97.67}, "sites": [["C", "2i", 0.0357, 0.145, 0.2725], ["C", "2i", 0.0731, 0.9889, 0.2705], ["C", "2i", 0.0712, 0.1122, 0.6641], ["C", "2i", 0.1926, 0.6202, 0.6676], ["C", "2i", 0.257, 0.3635, 0.0237], ["C", "2i", 0.2919, 0.4907, 0.1521], ["C", "2i", 0.2984, 0.8761, 0.6036], ["C", "2i", 0.3874, 0.6298, 0.7757], ["C", "2i", 0.4009, 0.2404, -0.0041], ["C", "2i", 0.4216, 0.7561, 0.9048], ["C", "2i", 0.4674, 0.493, 0.2522], ["H", "2i", 0.0316, 0.553, 0.6873], ["H", "2i", 0.1485, 0.2236, 0.2274], ["H", "2i", 0.1213, 0.3619, 0.9451], ["H", "2i", 0.1829, 0.5886, 0.1765], ["H", "2i", 0.2333, 0.5515, 0.5638], ["H", "2i", 0.31, 0.8525, 0.9294], ["H", "2i", 0.3627, 0.0967, 0.5554], ["H", "2i", 0.379, 0.1424, 0.8956], ["H", "2i", 0.4915, 0.591, 0.3527], ["O", "2i", 0.0413, 0.2508, 0.6549], ["O", "2i", 0.4625, 0.8156, 0.5479], ["N", "2i", 0.1475, 0.7879, 0.6664], ["N", "2i", 0.2542, 0.034, 0.6078], ["F", "2i", 0.2532, 0.9238, 0.2113]], "relaxed_in": "r²SCAN+rVV10", "starting_structure": "a measured one from the Crystallography Open Database"}, "ground_state": {"method": "r²SCAN+rVV10", "program": "dft", "energy_above_hull_meV_per_atom": 248, "band_gap_eV": 3.39, "magnetic_order": "none"}, "notes_on_the_results": {"notes": ["Spin–orbit coupling doesn't change the gap in r²SCAN on this structure, and so is taken not to change HSE06's.", "The remaining notes are on the crystal's structure and ground state.", "Its volume ends 7% smaller than in the measured structure from which it began. The calculation leaves out thermal and zero-point expansion."]}, "run_times": {"this_property": ["HSE06 single point with band energies (50 atoms, 12 k-points, bands at 4 k-points): 21 s on 16 vCPUs (AMD EPYC).", "r²SCAN single point, 2 runs (50 atoms): 6 s (24 k-points) and 11 s (96 k-points) on 16 vCPUs (AMD EPYC).", "r²SCAN single point with band energies, 3 runs (50 atoms, 24 k-points): from 14 s (bands at 24 k-points) to 20 s (bands at 118 k-points) on 16 vCPUs, summing to 49 s.", "r²SCAN+SOC single point with band energies (50 atoms, 24 k-points, with a search for the band edges over many further k-points): 17 s on 16 vCPUs (AMD EPYC).", "Together these used 28 vCPU-minutes.", "Of these, the runs added for a study of the band edges with spin–orbit coupling (methods run: r²SCAN, r²SCAN+SOC) used 22 vCPU-minutes.", "A calculation may also rest on runs that weren't added for it."]}}